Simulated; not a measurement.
{"step": "Si–H + H₂O → Si–OH + H₂", "site": "a dangling bond on Si, backed by three C", "place": "0.8 Å into the 4H-SiC from interface 1, 4H-SiC(11-20) under SiO₂", "stack": "SiO₂ on 4H-SiC(11-20)", "series": ["a molecule that takes the H off one passivated site (at H162, a dangling bond on Si, backed by three C) in a stack of SiO₂ on 4H-SiC(11-20), by the molecule"], "model": "The clean cell has 247 atoms and is 10.7 × 10.1 Å in the plane. It repeats 15 Å of 4H-SiC and 11 Å of amorphous SiO₂, with no vacuum. In the plane the 4H-SiC has r²SCAN's lattice constant (a = 3.078 Å). The film is one small, fully bonded network of about 2.2 g/cm³, which stands in for the glass. Interface 1 has seven Si–O, four C–Si and three C–O bonds to the film. Interface 2 has seven Si–O, five C–Si and two C–O bonds to the film. The cell is one of 48 networks that were annealed by switching bonds under a model of springs, with four H atoms on chosen sorts of site. The learned potential PET-MAD relaxed the lowest, and r²SCAN chose among eight for a low energy, a clean gap, a small field in the channel and a usual density. The cell was aged until 47 anneals and pushes with PET-MAD proposed nothing that r²SCAN put 0.01 eV lower. r²SCAN then relaxed its atoms and its period. A real interface has many local structures, and this is only one.", "method": "Plane-wave PAW DFT in our DFT code, with waves that fade out about a cutoff of 510 eV and end at 561, the one k-point (¼, ¼, ¼) and 0.01 eV of Gaussian smearing. A model of springs sketched routes for this step, with its possible partners and the sides from which they meet. A learned potential followed those, and proposed 3 routes. The meta-GGA r²SCAN took a single point at each one's top, and relaxed the ends of each, with all atoms free in a fixed lattice. It ran a climbing-image nudged elastic band of five inner images on 1 of them. The screened hybrid HSE06 then relaxed that route's ends and band again. The values in the double range-separated hybrid HISS are single points on HSE06's structures. The values in r²SCAN+rVV10 and the GGA RPBE are single points on r²SCAN's structures. The periodic images of each stage's fitted dipole are removed by this study's own model of layered dielectrics. Every functional's start, top and end were solved with a search for lower electronic states. This is one step at one site of one model, and another mechanism can be lower. The energies have no vibrations, tunnelling or temperature.", "known_errors": "Against 10 measured activation energies of H₂'s reaction with dangling bonds and of the H's loss, with zero-point terms, HSE06 was 0.35 eV off on average (16% of their size). That missed our marks, but beat predicting no change between like cases. The others' mean misses were: HISS 0.36 eV (17%), r²SCAN 0.39 eV (18%). At the Si and Ge of a channel, its barriers counted from H₂ in the gas were on average 0.33 eV too low (21%), and its energies to free an H atom 0.48 eV too high (18%). Some of the measured barriers count from H₂ dissolved in the oxide, which could move that first error by 0.1 eV (6%) either way. Those are all in Si, SiGe, SiC or SiO₂, and no other material's, passivant's or step's energy was checked. In 162 cases drawn at random, a wider search from another seed found a top over 0.1 eV lower in r²SCAN for 11, by up to 1.05 eV (65% of its barrier). In 124 cases, VASP's r²SCAN barrier on the same structures differed by 0.01 eV on average (0.9%).", "notes": ["In HSE06 and r²SCAN the path passes a well of at least 0.27 eV, so it is more than one step, and only one of its tops was climbed.", "In r²SCAN another route's start, with the reactants placed otherwise, lies 0.11 eV under this one's, so the barrier from there is that much higher.", "In r²SCAN another route's end, with the products placed otherwise, lies 0.32 eV under this one's, so the barrier from there is that much higher."], "conventions": "The reaction energy is the end's less the start's. Each is this route's own local minimum, with the reactants or the products side by side, and their lowest form can lie well under it. Atoms keep their numbers in the clean stack, but for added ones and the site's own H, which follow those, and z runs across the layers. Each near atom is given in one periodic image, so a bond may cross the cell's edge. An IAO charge is an atom's charge in our DFT code's intrinsic atomic orbitals.", "bonds_in_HSE06": {"broken": ["Si149–H248", "O249–H251"], "formed": ["Si149–O249", "H248–H251"]}, "barrier_eV": {"HSE06": 1.57, "HISS": 1.75, "r²SCAN": 1.6, "r²SCAN+rVV10": 1.59, "RPBE": 1.49}, "reverse_barrier_eV": {"HSE06": 0.4, "HISS": 0.52, "r²SCAN": 0.4, "r²SCAN+rVV10": 0.39, "RPBE": 0.3}, "reaction_energy_eV": {"HSE06": 1.17, "HISS": 1.23, "r²SCAN": 1.2, "r²SCAN+rVV10": 1.2, "RPBE": 1.19}, "eV over the neutral passivated site alone and H₂O in the gas": {"start": {"HSE06": 0.01, "HISS": -0.11, "r²SCAN": -0.23, "r²SCAN+rVV10": -0.45, "RPBE": 0.57}, "top": {"HSE06": 1.58, "HISS": 1.64, "r²SCAN": 1.37, "r²SCAN+rVV10": 1.14, "RPBE": 2.06}, "end": {"HSE06": 1.19, "HISS": 1.12, "r²SCAN": 0.97, "r²SCAN+rVV10": 0.75, "RPBE": 1.76}}, "agreement_of_the_functionals": {"spread_of_the_barrier": "0.26 eV, or 17% of HSE06's barrier", "all_give_the_reaction_energy_one_sign": true}, "paths": {"HSE06": {"distance_along_it_angstrom": [0.0, 0.83, 2.07, 3.24, 4.42, 5.36, 6.1], "uncorrected_energy_eV": [0.0, 0.05, 0.52, 1.04, 0.78, 1.57, 1.17], "lengths_angstrom": {"Si149–H248": [1.47, 1.46, 1.45, 1.49, 1.61, 1.98, 2.05], "Si149–O249": [4.07, 3.76, 3.17, 2.32, 1.82, 1.72, 1.64], "H248–H251": [2.38, 2.01, 1.73, 1.85, 1.85, 1.02, 0.76], "O249–H251": [0.96, 0.96, 0.96, 0.97, 1.0, 1.21, 1.94]}}, "r²SCAN": {"distance_along_it_angstrom": [0.0, 1.17, 2.21, 3.4, 4.51, 5.51, 6.28], "uncorrected_energy_eV": [0.0, 0.11, 0.56, 1.1, 0.83, 1.59, 1.2], "lengths_angstrom": {"Si149–H248": [1.47, 1.46, 1.45, 1.49, 1.6, 1.98, 2.06], "Si149–O249": [4.11, 3.67, 3.18, 2.31, 1.83, 1.73, 1.64], "H248–H251": [2.46, 1.93, 1.72, 1.86, 1.88, 1.03, 0.76], "O249–H251": [0.96, 0.97, 0.96, 0.97, 1.0, 1.2, 1.95]}}}, "hydrogen's_vibrations_in_r²SCAN": {"moving_atoms_with_all_others_held": ["H248", "H251"], "harmonic_modes_per_cm": {"start": [397, 776, 830, 1113, 2253, 3687], "top": ["1110i", 919, 1196, 1323, 1567, 1757], "end": [534, 748, 778, 1037, 1104, 3928]}, "zero_point_energy_to_add_eV": {"barrier": {"H": -0.142, "D": -0.101}, "reverse_barrier": {"H": -0.085, "D": -0.06}, "reaction_energy": {"H": -0.057, "D": -0.041}}}, "rates": {"about": "Estimates as (kT/h) exp(−barrier/kT), with any zero-point term above, and with no entropy or tunnelling. They are for atoms that already lie as at that end, so the supply of a reactant isn't in them. A barrier under 0.15 eV has none, nor has a path with no top between its ends, or an end that is held or that lies over a dip. The isotope ratio is from the harmonic partition functions of the modes above. An error of 0.1 eV is a factor of 18 at 125 °C, and of 6 at 400 °C.", "forward at 125 °C": {"log10_per_second": {"HSE06": -5.2, "HISS": -7.4, "r²SCAN": -5.5, "r²SCAN+rVV10": -5.4, "RPBE": -4.1}, "spread_in_decades": 3.3, "rate_over_that_with_D_for_every_moving_H": 4.3}, "forward at 400 °C": {"log10_per_second": {"HSE06": 2.5, "HISS": 1.1, "r²SCAN": 2.2, "r²SCAN+rVV10": 2.3, "RPBE": 3.1}, "spread_in_decades": 2.0, "rate_over_that_with_D_for_every_moving_H": 2.6}, "reverse at 125 °C": {"log10_per_second": {"HSE06": 8.9, "HISS": 7.4, "r²SCAN": 8.9, "r²SCAN+rVV10": 9.1, "RPBE": 10.2}, "spread_in_decades": 2.8, "rate_over_that_with_D_for_every_moving_H": 2.7}, "reverse at 400 °C": {"log10_per_second": {"HSE06": 10.8, "HISS": 9.9, "r²SCAN": 10.8, "r²SCAN+rVV10": 10.9, "RPBE": 11.5}, "spread_in_decades": 1.6, "rate_over_that_with_D_for_every_moving_H": 2.1}}, "electrons_in_HSE06": {"gap of 4H-SiC, eV": 3.13, "start": {"iao_charges": {"H248": -0.11, "O249": -0.78, "H250": 0.38, "H251": 0.39, "Si149": 0.94}}, "top": {"iao_charges": {"H248": -0.29, "O249": -0.72, "H250": 0.4, "H251": 0.33, "Si149": 1.25}}, "end": {"iao_charges": {"H248": -0.16, "O249": -0.85, "H250": 0.39, "H251": 0.21, "Si149": 1.27}}}, "ends_in_HSE06": {"start": [{"atom": "H248", "bonds_angstrom": {"Si149": 1.472}}, {"atom": "O249", "bonds_angstrom": {"H251": 0.96, "H250": 0.962}, "bond_angles_degrees": [104.1]}, {"atom": "H250", "bonds_angstrom": {"O249": 0.962}}, {"atom": "H251", "bonds_angstrom": {"O249": 0.96}}, {"atom": "Si149", "bonds_angstrom": {"H248": 1.472, "C136": 1.82, "C156": 1.874, "C150": 1.91}, "bond_angles_degrees": [102.5, 106.8, 107.7, 110.1, 114.3, 114.8]}], "end": [{"atom": "H248", "bonds_angstrom": {"H251": 0.761}}, {"atom": "O249", "bonds_angstrom": {"H250": 0.974, "Si149": 1.636}, "bond_angles_degrees": [121.3]}, {"atom": "H250", "bonds_angstrom": {"O249": 0.974}}, {"atom": "H251", "bonds_angstrom": {"H248": 0.761}}, {"atom": "Si149", "bonds_angstrom": {"O249": 1.636, "C136": 1.836, "C156": 1.872, "C150": 1.932}, "bond_angles_degrees": [101.3, 101.9, 109.1, 112.3, 113.0, 117.6]}]}, "near_atoms_in_HSE06_angstrom": {"start": {"H251": [-0.46, -1.31, 1.82], "H248": [0.86, -0.56, -0.01], "O249": [0.28, -1.72, 2.28], "O205": [-1.68, -0.25, 0.37], "H250": [0.88, -1.98, 1.58], "Si149": [1.57, -0.07, -1.2], "C148": [-1.95, -0.63, -1.02], "Si129": [-0.99, 0.06, -2.55], "O242": [-1.05, 2.38, 0.2], "C150": [1.72, 1.83, -1.04], "Si145": [-0.01, 2.66, -1.02], "C136": [0.72, -0.64, -2.71], "C130": [-0.93, 1.95, -2.57], "O241": [1.06, -3.27, 0.16], "Si189": [-3.0, 0.15, 1.32], "Si181": [2.98, 1.61, 0.37], "C156": [3.35, -0.63, -1.05], "O206": [3.45, 0.02, 0.25], "O198": [-1.44, -3.28, 0.23], "Si135": [0.76, -2.52, -2.64], "C154": [1.71, -3.23, -1.15], "O210": [-2.95, -0.59, 2.72], "O233": [1.81, 0.33, 3.76], "Si179": [-0.22, -4.34, 0.36], "Si155": [3.44, -2.53, -1.05], "Si117": [1.66, 0.01, -4.19], "O231": [-0.32, -0.78, 4.73], "O204": [2.13, -2.11, 4.23], "Si177": [1.29, -0.85, 4.68], "Si137": [4.32, 0.02, -2.58]}, "top, those over 0.1 Å from the start": {"H251": [0.0, 0.0, 0.0], "H248": [-0.24, 0.64, -0.76], "O249": [0.97, -0.64, 0.3], "O205": [-1.8, -0.3, 0.41], "H250": [0.9, -1.63, 0.44], "Si129": [-0.99, 0.08, -2.45], "O242": [-1.08, 2.46, 0.25], "Si189": [-3.1, 0.16, 1.34], "O206": [3.57, 0.06, 0.19], "O210": [-3.12, -0.57, 2.74], "O233": [1.97, 0.16, 3.7], "O231": [-0.3, -0.68, 4.67], "O204": [1.7, -2.29, 4.01]}, "end, those over 0.1 Å from the start": {"H251": [-0.43, 0.51, -0.08], "H248": [-0.25, 0.74, -0.78], "O249": [1.07, -0.67, 0.31], "O205": [-1.81, -0.28, 0.39], "H250": [1.07, -1.62, 0.5], "O242": [-1.09, 2.53, 0.25], "Si189": [-3.11, 0.17, 1.33], "O206": [3.64, 0.09, 0.15], "O210": [-3.13, -0.56, 2.73], "O233": [1.99, 0.15, 3.71], "O231": [-0.3, -0.68, 4.66], "O204": [1.7, -2.3, 4.01]}}, "run_times": ["r²SCAN relaxation in our DFT code (247 atoms): 31 s on 16 vCPUs (AMD EPYC).", "r²SCAN single point with a search for lower states in our DFT code, 4 runs (247 to 250 atoms): 78 to 176 s each on 16 vCPUs (AMD EPYC, Intel Xeon).", "sketches of the reaction's routes from a model of springs: 4 s on 2 vCPUs (AMD EPYC).", "searches for saddles and their ends with a learned potential, and not DFT (250 atoms): 107 s on one shared H100.", "r²SCAN single point in our DFT code, 3 runs (250 atoms): 36 to 137 s each on 16 vCPUs (AMD EPYC, Intel Xeon).", "r²SCAN relaxation of a reaction's end in our DFT code, 6 runs (250 atoms): 63 to 307 s each on 16 vCPUs (AMD EPYC, Intel Xeon).", "r²SCAN elastic band in our DFT code (250 atoms): 566 s on 16 vCPUs (AMD EPYC).", "HSE06 relaxation in our DFT code (247 atoms): 183 s on 16 vCPUs (AMD EPYC).", "HSE06 single point with a search for lower states in our DFT code (247 atoms): 29 s on one H200.", "HSE06 relaxation of a reaction's end in our DFT code, 2 runs (250 atoms): 171 to 243 s each on 16 vCPUs (AMD EPYC).", "HSE06 elastic band in our DFT code (250 atoms): 3,651 s on 16 vCPUs (AMD EPYC).", "HSE06 single point with a search for lower states in our DFT code, 3 runs (250 atoms): 921 to 2,016 s each on 16 vCPUs (AMD EPYC, Intel Xeon).", "HISS single point with a search for lower states in our DFT code, 3 runs (250 atoms): 872 to 1,006 s each on 16 vCPUs (AMD EPYC, Intel Xeon).", "HISS single point with a search for lower states in our DFT code (247 atoms): 47 s on one H200.", "RPBE single point with a search for lower states in our DFT code, 4 runs (247 to 250 atoms): 61 to 107 s each on 16 vCPUs (AMD EPYC, Intel Xeon).", "r²SCAN+rVV10 single point with a search for lower states in our DFT code, 4 runs (247 to 250 atoms): 92 to 170 s each on 16 vCPUs (AMD EPYC, Intel Xeon).", "r²SCAN displacements of hydrogen in our DFT code, 3 runs (250 atoms): 187 to 289 s each on 16 vCPUs (AMD EPYC, Intel Xeon)."]}